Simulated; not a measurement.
{"property": "core-level binding energies and their shifts (XPS)", "surface": "Mo(110), with half a layer of O in threefold hollows (2×1)", "species": "MoOCl4 (tetrachlorooxomolybdenum), after a reaction on the surface. It is split into Cl3MoO (bonded to the surface's Mo and O) and Cl (bonded to the surface's Mo). Within the adsorbate 1 Mo–Cl bond opened.", "structure_from": "r²SCAN+rVV10 in our DFT code relaxed it, after a search with a learned potential. That search was for the whole adsorbate and met this product on the way, so other products may lie lower, and the barrier to it wasn't calculated. In that functional it lies at -3.76 eV from the clean slab and the free adsorbate.", "series": ["Core levels of the products of the adsorption of compounds of Mo on Mo(110), with half a layer of O in threefold hollows (2×1), changing the ligands", "Core levels of the products of the adsorption of MoOCl4 on metals with adsorbed O, changing the metal, with its usual cover of O", "Core levels of the products of the adsorption of MoOCl4 on the metals, nitrides and oxides that meet in selective deposition, changing the surface"], "slab": "The slab was cut from the bulk crystal, with 4 atomic layers. The lowest 2 are held at the bulk's places. Here its cell has 65 Mo, 9 O and 4 Cl in all, on 1.12 nm², which makes 0.89 of the added species per nm². The pattern of O is borrowed from W(110).", "definition": "A binding energy is the energy that takes one electron out of that atom's core shell, with the other electrons relaxed and the nuclei held, as in the main line of an X-ray photoelectron spectrum (XPS). It counts from the Fermi level. For a shift from a gas, the clean face's work function is added. A shift is this line less the other, so that a positive one is a higher binding energy. Its initial-state part is the change in the depth of the shell's Kohn–Sham level without a hole, and its final-state part is the rest, which is negative where the hole is better screened. Satellites, multiplets and vibrations are left out.", "method": "Plane-wave PAW DFT in VASP 6.6.1, in r²SCAN, RPBE and PBEsol, all on that one structure, with a cutoff of 450 eV, real-space projectors, Gaussian smearing of 0.15 eV, a Γ-centred 3×3 mesh, and the Coulomb kernel cut off across the vacuum. The PAW files are Mo_sv, O and Cl_GW. Each energy is the difference of two self-consistent total energies, with and without the hole (ΔSCF). The hole is spherical and has no spin, and the rest of the core is frozen. The runs have no spin. The electron goes to the Fermi level. Our own classical correction, for a charge and its mirror image with the calculated dipole, takes out the repulsion of the hole's periodic images. Charges are Bader's, from critic2, and count the hole's own. They're only a rough guide to a shift, since a hole makes its atom's basin swell, and the border between two atoms of one element moves easily. So a species' gain of Bader electrons overstates what the hole draws from the slab, most of all where its atom is bonded to the surface. A bond here is a distance within about 0.4 Å of the sum of two covalent radii.", "scale": "The calculation gives only differences, so each functional is made to match one measured line of each element, which no shift depends on: Mo 3d5/2 at 227.9 eV from the Fermi level in molybdenum (as given by the X-Ray Data Booklet); Cl 2p3/2 at 207.39 eV in HCl gas (as given by Beach, 1985); O 1s at 539.9 eV in H2O gas (as given by Ozaki et al., 2016).", "known_errors": "Our lab check was on faces of metals, clean and with atoms or small molecules. r²SCAN missed 19 measured shifts of the substrate's own top atoms by 0.07 eV on average, or 20% of their mean size (RPBE by 0.06 eV and PBEsol by 0.06 eV), and by 0.1 at most, and had the right sign in 15 of the 15 of 0.2 eV or more. It missed 34 binding energies by 0.20 eV on average, or 0.05% (RPBE by 0.26 eV and PBEsol by 0.27 eV), and by 0.7 at most. In a change of those from one species or surface to another it missed by 0.29 eV, or 23% of the changes' mean size. That met our own marks. It had no case like this one, with such a species on this sort of substrate, so these values' errors may be larger. A transition metal's own line in a compound is less sure: r²SCAN missed 6 measured shifts of Ti, Cr, Fe and Co between gases by 0.45 eV on average, or 18% (HSE06 by 0.30 eV). On the molecules by which we chose the PAW files, r²SCAN's shifts differed on average from those of all-electron PySCF, whose whole core relaxes, by 0.17 eV for Mo (3%; 4 molecules; 0.04 eV in the final-state part alone), 0.09 eV for Cl (3%; 7 molecules; 0.03 eV in the final-state part alone) and 0.03 eV for O (2%; 8 molecules; 0.05 eV in the final-state part alone). In tests on Al, Cu or Ru, a line moved by 0.02 eV on average and 0.07 at most with the holes twice as far apart, at the same coverage (6 holes, in PBEsol); by 0.01 eV on average and 0.02 at most with a finer k-mesh (6 holes, in PBEsol); by 0.04 eV on average and 0.14 at most with a cutoff of 600 eV and exact projectors (6 holes, in r²SCAN). At the top of a tall species the holes' distance moved one by 0.11 eV. No thicker slab of a metal was tested. No shift of a surface species from a free molecule was checked against measurements, and such a one also has the error of the face's vacuum level. The lines are for this coverage, and include the field of the species in the other cells. In three PBEsol tests outside metals, a quarter of the coverage moved a line by 0.14 to 0.37 eV, or 14 to 27% of the species' change to the vacuum level. A line also depends on its structure: bonds 0.02 Å shorter moved one molecule's Hf 4f by 0.22 eV.", "substrate": {"about": "Its own lines are of a hole in a supercell of 64 atoms of the bulk crystal, at the slab's calculated lattice. The scales' crystals have lattices of their own, so even a pure metal's line can differ a little from the one that sets its scale.", "binding_energy_eV": {"Mo 3d5/2": {"r²SCAN": 227.9, "RPBE": 227.9, "PBEsol": 227.9}}, "clean_face's_work_function_eV": {"r²SCAN": 5.09, "RPBE": 4.9, "PBEsol": 5.16}, "work_function_with_the_species_in_r²SCAN_eV": 5.75}, "lines": [{"line": "Mo 3d5/2", "atom": "Mo1", "which_is": "Mo in Cl3MoO, bonded to O and 3 Cl, and to 2 O of the surface", "atoms_like_it_with_itself": 1, "bond_lengths_ang": {"O": [1.65], "Cl": [2.3, 2.45, 2.46], "surface O": [2.08, 2.35]}, "height_over_the_clean_face's_outermost_heavy_atom_ang": 1.8, "binding_energy_eV": {"r²SCAN": 229.45, "RPBE": 229.34, "PBEsol": 229.34}, "shifts": [{"from": "the substrate's own line", "eV": {"r²SCAN": 1.55, "RPBE": 1.45, "PBEsol": 1.44}, "initial-state_part_in_r²SCAN_eV": 1.57, "final-state_part_in_r²SCAN_eV": -0.02}, {"from": "free MoOCl4's Mo bonded to O and 4 Cl", "eV": {"r²SCAN": -5.54, "RPBE": -5.31, "PBEsol": -5.04}, "initial-state_part_in_r²SCAN_eV": -2.32, "final-state_part_in_r²SCAN_eV": -3.22}], "in_r²SCAN": {"bader_charge_without_and_with_the_hole_e": [2.17, 1.82], "species'_gain_of_bader_electrons_with_the_hole": 1.06, "correction_for_the_hole's_images_already_included_eV": 0.0}}, {"line": "Cl 2p3/2", "atom": "Cl2", "which_is": "Cl, bonded to 3 Mo of the surface", "atoms_like_it_with_itself": 1, "bond_lengths_ang": {"surface Mo": [2.47, 2.56, 2.63]}, "height_over_the_clean_face's_outermost_heavy_atom_ang": 0.9, "binding_energy_eV": {"r²SCAN": 198.88, "RPBE": 198.94, "PBEsol": 199.01}, "shifts": [{"from": "free MoOCl4's Cl bonded to Mo", "eV": {"r²SCAN": -1.82, "RPBE": -1.84, "PBEsol": -1.65}, "initial-state_part_in_r²SCAN_eV": 0.49, "final-state_part_in_r²SCAN_eV": -2.31}], "in_r²SCAN": {"bader_charge_without_and_with_the_hole_e": [-0.53, -0.02], "species'_gain_of_bader_electrons_with_the_hole": 0.58, "correction_for_the_hole's_images_already_included_eV": 0.0}}, {"line": "O 1s", "atom": "O3", "which_is": "O in Cl3MoO, bonded to Mo", "atoms_like_it_with_itself": 1, "bond_lengths_ang": {"Mo": [1.65]}, "height_over_the_clean_face's_outermost_heavy_atom_ang": 2.9, "binding_energy_eV": {"r²SCAN": 530.42, "RPBE": 530.5, "PBEsol": 530.65}, "shifts": [{"from": "free MoOCl4's O bonded to Mo", "eV": {"r²SCAN": -3.61, "RPBE": -3.52, "PBEsol": -3.31}, "initial-state_part_in_r²SCAN_eV": -1.19, "final-state_part_in_r²SCAN_eV": -2.42}], "in_r²SCAN": {"bader_charge_without_and_with_the_hole_e": [-0.71, -0.53], "species'_gain_of_bader_electrons_with_the_hole": 0.91, "correction_for_the_hole's_images_already_included_eV": -0.01}}, {"line": "Cl 2p3/2", "atom": "Cl4", "which_is": "Cl in Cl3MoO, bonded to Mo, and to Mo of the surface", "atoms_like_it_with_itself": 2, "bond_lengths_ang": {"Mo": [2.45], "surface Mo": [2.58]}, "height_over_the_clean_face's_outermost_heavy_atom_ang": 1.4, "binding_energy_eV": {"r²SCAN": 198.56, "RPBE": 198.65, "PBEsol": 198.72}, "shifts": [{"from": "free MoOCl4's Cl bonded to Mo", "eV": {"r²SCAN": -2.13, "RPBE": -2.14, "PBEsol": -1.93}, "initial-state_part_in_r²SCAN_eV": 0.15, "final-state_part_in_r²SCAN_eV": -2.28}], "in_r²SCAN": {"bader_charge_without_and_with_the_hole_e": [-0.55, -0.02], "species'_gain_of_bader_electrons_with_the_hole": 0.67, "range_of_the_like_atoms'_initial-state_shifts_from_this_one_eV": [0.0, 0.08], "correction_for_the_hole's_images_already_included_eV": 0.0}}, {"line": "Cl 2p3/2", "atom": "Cl5", "which_is": "Cl in Cl3MoO, bonded to Mo", "atoms_like_it_with_itself": 1, "bond_lengths_ang": {"Mo": [2.3]}, "height_over_the_clean_face's_outermost_heavy_atom_ang": 3.1, "binding_energy_eV": {"r²SCAN": 197.24, "RPBE": 197.44, "PBEsol": 197.49}, "shifts": [{"from": "free MoOCl4's Cl bonded to Mo", "eV": {"r²SCAN": -3.45, "RPBE": -3.35, "PBEsol": -3.16}, "initial-state_part_in_r²SCAN_eV": -1.29, "final-state_part_in_r²SCAN_eV": -2.16}], "in_r²SCAN": {"bader_charge_without_and_with_the_hole_e": [-0.5, 0.04], "species'_gain_of_bader_electrons_with_the_hole": 0.77, "correction_for_the_hole's_images_already_included_eV": -0.07}}, {"line": "Mo 3d5/2", "atom": "Mo6", "which_is": "surface Mo bonded to O and 10 Mo, and to Cl of the species", "atoms_like_it_with_itself": 4, "bond_lengths_ang": {"O": [2.15], "Mo": "2.57 to 3.24", "species Cl": [2.58]}, "height_over_the_clean_face's_outermost_heavy_atom_ang": -1.1, "binding_energy_eV": {"r²SCAN": 228.05, "RPBE": 228.01, "PBEsol": 228.01}, "shifts": [{"from": "the substrate's own line", "eV": {"r²SCAN": 0.16, "RPBE": 0.11, "PBEsol": 0.12}, "initial-state_part_in_r²SCAN_eV": 0.31, "final-state_part_in_r²SCAN_eV": -0.15}], "in_r²SCAN": {"bader_charge_without_and_with_the_hole_e": [0.44, 0.01], "range_of_the_like_atoms'_initial-state_shifts_from_this_one_eV": [-0.01, 0.12], "correction_for_the_hole's_images_already_included_eV": 0.0}}, {"line": "O 1s", "atom": "O7", "which_is": "surface O bonded to 3 Mo, and to Mo of the species", "atoms_like_it_with_itself": 2, "bond_lengths_ang": {"Mo": [2.03, 2.04, 2.15], "species Mo": [2.35]}, "height_over_the_clean_face's_outermost_heavy_atom_ang": 0.0, "binding_energy_eV": {"r²SCAN": 530.35, "RPBE": 530.41, "PBEsol": 530.67}, "in_r²SCAN": {"bader_charge_without_and_with_the_hole_e": [-1.16, -0.79], "range_of_the_like_atoms'_initial-state_shifts_from_this_one_eV": [0.0, 0.34], "correction_for_the_hole's_images_already_included_eV": 0.0}}, {"line": "Mo 3d5/2", "atom": "Mo8", "which_is": "surface Mo bonded to 2 O and 10 Mo, and to Cl of the species", "atoms_like_it_with_itself": 1, "bond_lengths_ang": {"O": [2.06, 2.06], "Mo": "2.67 to 3.16", "species Cl": [2.56]}, "height_over_the_clean_face's_outermost_heavy_atom_ang": -1.1, "binding_energy_eV": {"r²SCAN": 228.34, "RPBE": 228.3, "PBEsol": 228.29}, "shifts": [{"from": "the substrate's own line", "eV": {"r²SCAN": 0.44, "RPBE": 0.4, "PBEsol": 0.4}, "initial-state_part_in_r²SCAN_eV": 0.55, "final-state_part_in_r²SCAN_eV": -0.11}], "in_r²SCAN": {"bader_charge_without_and_with_the_hole_e": [0.75, 0.29], "correction_for_the_hole's_images_already_included_eV": 0.0}}], "agreement_of_the_functionals": {"shifts_whose_sign_they_agree_on": 8, "shifts_whose_sign_they_disagree_on": 0, "their_mean_span": "0.21 eV, or 9% of the shifts' mean size"}, "clean_face's_top_atoms'_binding_energies_in_r²SCAN_eV": ["O bonded to 3 Mo, 0.0 Å deep: 530.12", "Mo bonded to 2 O and 10 Mo, 1.1 Å deep: 228.29", "Mo bonded to O and 10 Mo, 1.2 Å deep: 228.05", "Mo bonded to 14 Mo, 3.4 Å deep: 228.01"], "structure": {"about": "In Å, with z along the outward normal. The atoms with lines are numbered, and the rest of the species and the slab's nearest atoms follow.", "cell_ang": [[10.891, 0.0, 0.0], [-3.63, 10.268, 0.0], [0.0, 0.0, 21.0]], "atoms": ["Mo1 0.00 0.00 0.00", "Cl2 -1.48 -3.80 -0.98", "O3 0.22 -1.21 1.11", "Cl4 -2.39 -0.29 -0.46", "Cl5 -0.35 1.90 1.25", "Mo6 -2.14 0.47 -2.91", "O7 -0.55 1.40 -1.81", "Mo8 -2.90 -4.67 -2.92", "Cl 2.27 0.79 -0.52", "Mo 0.76 0.48 -3.05", "Mo -0.14 3.02 -2.99", "O -4.40 -3.74 -1.85", "O -3.40 -6.35 -1.83", "O 0.26 -1.11 -1.75", "Mo -0.23 -4.65 -2.93", "Mo -4.71 0.45 -2.97", "Mo 3.33 0.52 -2.90", "Mo -1.27 -2.08 -2.96", "Mo -2.90 -0.79 -5.20", "Mo -3.85 -2.12 -2.98", "O -1.55 3.95 -1.85", "Mo -3.81 -5.94 -5.19", "Mo -1.97 -7.25 -2.96", "Mo -2.00 -3.37 -5.18", "Mo -2.98 3.12 -3.02", "Mo -1.08 1.78 -5.17", "Mo -5.73 -4.60 -3.03", "O 1.25 -3.73 -1.82", "O -6.04 1.42 -1.81", "Mo -4.80 -7.10 -3.06", "Mo -3.80 1.77 -5.21", "Mo -4.71 -3.37 -5.17", "Mo -1.10 -5.92 -5.20"]}, "run_times": ["the ground state of a slab in VASP, in PBEsol and then RPBE and then r²SCAN (78 atoms): 2,841 s on 16 vCPUs (Intel Xeon).", "a core hole of a slab in VASP, in PBEsol and then RPBE and then r²SCAN, 8 runs (78 atoms): 2,624 to 5,974 s each on 16 vCPUs (AMD EPYC, Intel Xeon)."]}